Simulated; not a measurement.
{"formula": "LaNiIrO6", "space_group": "P312", "property": "band gap", "method": {"name": "HSE06, without phonons or spin–orbit coupling", "program": "dft", "known_error": "In our tests on 44 magnetic insulators of 3d metals, HSE06 missed the measured gap, mostly an edge of absorption, by 0.7 eV on average, and was usually too wide."}, "notes": ["Whether the gap is direct is judged in the zone of the magnetic cell, which is twice as large as the crystal's primitive cell and folds its bands.", "Spin–orbit coupling, which is left out, may change this gap.", "An atomic sphere holds only a third to three quarters of a 4d or 5d ion's spin.", "The remaining notes are on the crystal's structure and ground state.", "The magnetic orders were compared without spin–orbit coupling, which is strong on Ir, and can change which is lowest.", "r²SCAN+U can choose the wrong magnetic order, or give one to a crystal that really has none."], "caution": "Some of these results are doubtful; see the notes after them.", "structure": {"cell": {"a": 5.102, "c": 5.193}, "sites": [["La", "1a", 0, 0, 0], ["Ni", "1d", "1/3", "2/3", 0.5], ["Ir", "1f", "2/3", "1/3", 0.5], ["O", "6l", 0.3718, 0.0044, 0.7056]], "relaxed_in": "r²SCAN+U (U = 2.4 eV on Ni)", "starting_structure": "a calculated one from the Alexandria database"}, "values": {"band_gap_eV": 1.69, "gap_type": "direct", "least_direct_gap_eV": 1.69, "band_gap_with_spin_orbit_eV": null, "sizes_of_the_largest_moments_within_atomic_spheres_μB": {"Ir": 1.17, "Ni": 0.92, "O": 0.22}}, "ground_state": {"method": "r²SCAN+U", "program": "dft", "energy_above_hull_meV_per_atom": 42, "band_gap_eV": 0.63, "band_gap_with_spin_orbit_eV": 0.52, "magnetic_order": "antiferromagnetic", "kind_of_order_is_decided_in_this_method": false}, "notes_on_the_results": {"notes": ["HSE06 can hold up moments and open a false gap in a compound of a 4d or 5d metal that is really a metal, as many ruthenates and molybdates are.", "HSE06 with spin–orbit coupling isn't set up here for magnets. The change that the coupling makes in r²SCAN+U would leave a gap of 1.58 eV, but what it does to this partly filled shell there needn't hold in HSE06.", "The remaining notes are on the crystal's structure and ground state.", "The magnetic order is undecided, since the states that were compared may fill their orbitals differently.", "In its magnetic order, a distortion strains the crystal by up to 1.6% and shifts atoms by up to 0.06 Å, which is averaged out in the structure that is given."]}, "run_times": {"this_property": ["HSE06 single point with band energies (18 atoms, 32 k-points, bands at 3 k-points, spin-polarised): 65 s on 16 vCPUs (AMD EPYC)."]}}